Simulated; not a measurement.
{"formula": "Ba8Ni6N7", "space_group": "C2/c", "property": "relaxed structure and formation energy", "method": {"name": "r²SCAN", "program": "dft", "known_error": "On compounds other than oxides and halides in our tests, it missed measured formation enthalpies by 0.06 eV per atom and volumes by 1.6% on average. Its competing phases and elements may have used any of our builds. Put on one zero, their energies agreed within 0.13 meV per atom in nine of ten, but about one magnetic run in fifty ended in another state."}, "notes": ["A learned potential took the relaxation's first steps, and DFT finished it. No distortion of lower symmetry was looked for, except any that an order of spins or orbitals brings, so the crystal may be unstable against one.", "In our tests the cohesive energies of 22 transition metals missed by 0.4 eV per atom on average, and a compound carries its elements' errors in proportion.", "A label such as Ba1 counts that element's sites, in the structure's order.", "The formation energy is relative to bcc Ba, ferromagnetic fcc Ni and N₂ molecules.", "Our list of phases has no other structure of this formula, so none was compared.", "r²SCAN can choose the wrong magnetic order, or give one to a crystal that really has none."], "caution": "Some of these results are doubtful; see the notes after them.", "structure": {"cell": {"a": 9.517, "b": 16.61, "c": 12.004, "beta": 107.03}, "sites": [["Ba", "4e", 0, 0.2473, 0.25], ["Ba", "4e", 0, 0.9177, 0.25], ["Ba", "8f", 0.0651, 0.298, 0.6033], ["Ba", "8f", 0.0855, 0.4678, 0.1429], ["Ba", "8f", 0.207, 0.0896, 0.1001], ["Ni", "8f", 0.1391, 0.0793, 0.3858], ["Ni", "8f", 0.2475, 0.119, 0.6013], ["Ni", "8f", 0.2479, 0.2085, 0.8669], ["N", "4c", 0.25, 0.25, 0], ["N", "4e", 0, 0.0851, 0.25], ["N", "4e", 0, 0.5922, 0.25], ["N", "8f", 0.1946, 0.4418, 0.5001], ["N", "8f", 0.238, 0.1691, 0.7286]], "relaxed_in": "r²SCAN", "before_relaxation": {"source": "a calculated one from the Materials Project", "space_group": "C2/c", "cell": {"a": 9.602, "b": 16.793, "c": 12.094, "beta": 107.11}, "sites": [["Ba", "4e", 0, 0.2472, 0.25], ["Ba", "4e", 0, 0.9174, 0.25], ["Ba", "8f", 0.0658, 0.2978, 0.6033], ["Ba", "8f", 0.0857, 0.4678, 0.1428], ["Ba", "8f", 0.2066, 0.0897, 0.0989], ["Ni", "8f", 0.1385, 0.0791, 0.3858], ["Ni", "8f", 0.247, 0.119, 0.6011], ["Ni", "8f", 0.249, 0.2082, 0.8675], ["N", "4c", 0.25, 0.25, 0], ["N", "4e", 0, 0.0849, 0.25], ["N", "4e", 0, 0.593, 0.25], ["N", "8f", 0.1956, 0.4419, 0.5001], ["N", "8f", 0.2381, 0.1692, 0.7288]]}}, "values": {"formation_energy_eV_per_atom": -0.59, "energy_above_hull_meV_per_atom": 4, "cohesive_energy_eV_per_atom": 4.29, "band_gap_eV": 0.14, "gap_is_direct": false, "least_direct_gap_eV": 0.2, "density_g_per_cm3": 5.67, "volume_Å3_per_atom": 21.6, "magnetic_order": "ferrimagnetic", "kind_of_order_is_decided_in_this_method": true, "net_moment_μB_per_formula_unit": 1.0, "dimensions_of_bonding": 3, "is_polar": false, "nearest_neighbours_Å": {"Ni–N": 1.73, "Ba–N": 2.68}, "neighbours": {"Ba1 and Ba2": "3 N at 2.69 to 2.80 Å [BaN₃ trigonal plane]", "Ba3": "4 N at 2.73 to 3.11 Å [BaN₄, with angles of 86 to 124°]", "Ba4": "4 N at 2.68 to 2.98 Å [BaN₄, with angles of 93 to 123°]", "Ba5": "4 N (1 at 2.84, 2 at 3.00 and 1 at 3.03 Å) [BaN₄, with angles of 84 to 123°]", "Ni1 and Ni2": "2 N at 1.77 to 1.80 Å (164° apart) and 1 Ni at 2.57 Å", "Ni3": "2 N at 1.73 and 1.76 Å (177° apart)", "N1, N2 and N5": "2 Ni at 1.73 to 1.78 Å (171 to 180° apart) and 4 Ba at 2.69 to 3.03 Å [NNi₂Ba₄ octahedron, uneven bonds, angles 81 to 99°]", "N3": "6 Ba (2 at 2.68, 2 at 2.73 and 2 at 2.84 Å) [NBa₆ octahedron, angles 79 to 96°]", "N4": "2 Ni at 1.79 and 1.80 Å (92° apart) and 4 Ba at 2.70 to 3.11 Å [NNi₂Ba₄ octahedron, uneven bonds, angles 80 to 99°]"}, "shortest_distances_of_other_pairs_Å": {"Ba–Ni": 3.16, "Ba–Ba": 3.42}, "lowest_mixture_of_other_formulas": [{"formula": "BaNiN", "space_group": "Pnma", "share_of_atoms": 0.857, "formation_energy_eV_per_atom": -0.594, "structure_is_from": "the Materials Project"}, {"formula": "Ba2N", "space_group": "R-3m", "share_of_atoms": 0.143, "formation_energy_eV_per_atom": -0.59, "structure_is_from": "the Materials Project"}], "energy_above_that_mixture_meV_per_atom": 4}, "notes_on_the_results": {"notes": ["The hull is built from a list of measured and predicted phases of these elements, in the same method. Most of those were relaxed by a learned potential and then loosely by DFT, which in a few left the potential's cell as it was. Where a further search of such a phase's structure and magnetic order ended lower and lowers the hull, that result counts.", "Through their 3 N, Ba1 and Ba2 each share corners with 9 Ba (Ba–N–Ba 85 to 180°). Through their 4 N, Ba3 and Ba5 each share edges with 2 Ba, and corners with 10 Ba (Ba–N–Ba 85 to 180°). Through its 4 N, Ba4 shares edges with 3 Ba, and corners with 8 Ba (Ba–N–Ba 79 to 179°). That count leaves out Ni.", "The relaxed crystal is itself among the listed phases, one from the Materials Project, and the Materials Project or the COD lists a sample in its space group.", "In its magnetic order, a distortion shifts atoms by up to 0.02 Å, which is averaged out in the structure that is given.", "The band gap is indirect, from a point near k = (0.26, 0.86, −0.41) to a point near k = (0.17, 0.05, 0.09). Both edges of the gap belong to the minority spin. The least direct gap within one spin lies at a point near k = (0.27, 0.03, 0.13). Here k is in the reciprocal axes of the conventional cell.", "Calculated moments can open a gap as narrow as this crystal's in one that is really a metal, as r²SCAN's do in TaSe₂, though a real gap may also be wider."]}, "run_times": {"relaxation_and_ground_state": ["The learned potential PET-OMat, first guess at the structure, which DFT may not use (42 atoms): 10 s on 4 vCPUs (AMD EPYC).", "r²SCAN single point, 24 runs: from 21 s (42 atoms, 48 k-points, light settings) to 5.3 min (84 atoms, 48 k-points, spin-polarised) on 16 vCPUs (AMD EPYC), summing to 39 min.", "r²SCAN relaxation, 3 runs (spin-polarised): from 98 s (42 atoms, 3×3×3 k-mesh, 5 steps) to 3.1 min (42 atoms, 48 k-points, 6 steps) on 16 vCPUs (AMD EPYC), summing to 6.6 min.", "r²SCAN single point, with its SCF unconverged, 16 runs (spin-polarised, light settings): from 8.1 min to 20 min (both of those: 42 atoms, 48 k-points) on 16 vCPUs (AMD EPYC), summing to 3.9 h.", "r²SCAN single point, 19 runs (spin-polarised, light settings): from 7.7 min to 30 min (both of those: 42 atoms, 48 k-points) on 32 vCPUs, summing to 4.8 h.", "r²SCAN single point, 30 runs (spin-polarised, light settings): from 3.8 min (42 atoms, 48 k-points) to 19 min (84 atoms, 32 k-points) on 16 vCPUs, summing to 4.0 h.", "r²SCAN single point with band energies, 3 runs (42 atoms, 96 k-points, spin-polarised): from 4.9 min (bands at 60 k-points) to 8.9 min (bands at 71 k-points) on 16 vCPUs (AMD EPYC), summing to 19 min.", "Together these used 298 vCPU-hours."]}}